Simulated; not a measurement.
{"formula": "Cu3VSe2S2", "space_group": "Cmm2", "property": "orbital make-up of the electronic states", "method": {"name": "r²SCAN, with Löwdin's projections of the states", "program": "our DFT code", "known_error": "In our tests on 61 crystals, our DFT code and VASP agreed within 0.05 eV on a centre and 1 point on a share nine times in ten, but another choice of orbitals often changes a share by 10 to 60% of itself, and typically moves a centre by 0.1 eV, or by 0.3 for an early metal's d and 0.7 for a metal's p."}, "notes": ["Our DFT code projects the states on free atoms' orbitals, made orthogonal by Löwdin's method, and our own script averages over energy, so counts and shares are approximate.", "A shell's centre is the mean energy of the middle 80% of its filled states, over all its element's atoms, and its marks are the means around their 10% and 90% points. Its count includes its share of the bonds, so a formally empty shell has one too.", "Energies are from the valence-band top, and states are counted down to −12 eV, or −17 for V 3d, Se 4p and S 3p. A shell may have gaps between its marks, so its centre is a mean and needn't be a level. Weight in a distant band can pull a mark far out, and the centre too.", "The shares of the highest filled and the lowest empty state are means over any states that are degenerate with them. Those within 0.3 eV can differ, since a flatter band nearby can outweigh that state.", "The rest of the states lies in shells that aren't named, such as most elements' outer s, or in no orbital, as between the atoms. Most metals' empty p shells aren't projected on, so their neighbours' counts and shares take in part of that weight.", "These states are calculated without spin–orbit coupling, which would split Se 4p.", "The remaining notes are on the crystal's structure and ground state.", "r²SCAN puts Cu's and Ag's filled d levels too high, so such a compound's gap is typically 0.6 to 1.1 eV too narrow, and can close."], "structure": {"cell": {"a": 7.615, "b": 7.886, "c": 5.475}, "sites": [["Cu", "2a", 0, 0, 0], ["Cu", "4c", 0.25, 0.25, 0.4821], ["V", "2a", 0, 0, 0.4928], ["Se", "4d", 0.2524, 0, 0.7372], ["S", "4e", 0, 0.2274, 0.258]], "relaxed_in": "r²SCAN", "starting_structure": "a calculated one from the Materials Project"}, "values": {"filled_shells": {"Cu 3d": {"electrons_per_atom": 9.6, "centre_eV": -2.56, "lower_mark_eV": -4.3, "upper_mark_eV": -1.2}, "V 3d": {"electrons_per_atom": 3.9, "centre_eV": -2.85, "lower_mark_eV": -6.5, "upper_mark_eV": -1.0}, "Se 4p": {"electrons_per_atom": 4.6, "centre_eV": -3.4, "lower_mark_eV": -5.3, "upper_mark_eV": -0.8}, "S 3p": {"electrons_per_atom": 4.7, "centre_eV": -4.02, "lower_mark_eV": -5.7, "upper_mark_eV": -1.0}}, "shares_within_0.3_eV_of_the_valence_band_top_percent": {"Cu 3d": 39, "Se 4p": 32, "S 3p": 26, "V 3d": 1, "the rest": 3}, "shares_within_0.3_eV_of_the_conduction_band_bottom_percent": {"V 3d": 66, "Se 4p": 10, "Cu 3d": 10, "S 3p": 9, "the rest": 5}, "shares_of_the_highest_filled_state_percent": {"Se 4p": 47, "Cu 3d": 36, "S 3p": 15, "the rest": 2}, "shares_of_the_lowest_empty_state_percent": {"V 3d": 61, "Se 4p": 11, "Cu 3d": 11, "S 3p": 9, "the rest": 8}}, "ground_state": {"method": "r²SCAN", "program": "our DFT code", "energy_above_hull_meV_per_atom": 0, "magnetic_order": "none"}, "run_times": {"this_property": ["Our DFT code, r²SCAN single point with density of states (8 atoms, 5×5×5 k-mesh, 10×10×10 k-mesh for the density of states): 21 s on 16 vCPUs (AMD EPYC)."]}}